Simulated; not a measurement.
{"series": "on β-Si₃N₄(0001) with 6.0 NH₂ and 6.0 NH per nm²: M(acac)₂ binds at N–H and loses acac as Hacac", "what_changes": "the central atom M", "about": "These values are gathered from the members' own records, and the series may have further members that aren't given here. A pair of members is compared in the methods that have both. The methods disagree on it if two put it in opposite orders, each by more than any stated margin, and it's otherwise too close to tell if one is within that margin. Signs are counted likewise. A percentage is null where the mean size is within the margin. Agreement between methods doesn't show that they're right.", "quantities": [{"quantity": "the adsorption energy, in eV", "methods_and_checks": ["Plane-wave PAW DFT on slabs in the DFT code, with no zero-point terms. A learned potential proposed the structures, r²SCAN+rVV10 converged them, and any other method is a single point on those. This sort of step missed our check against measurements. Against 4 measured apparent activation energies, of silanes with silica's OH and of water with Al–CH₃, with zero-point terms added, r²SCAN+rVV10 was off by 0.27 eV on average (31% of their mean size), and too low in 2. On the same structures the error was 0.26 eV (30%) in HSE06-D3(BJ), 0.28 eV (33%) in rev-vdW-DF2, 0.48 eV (56%) in RPBE. Of 5 differences over 0.3 eV between those cases, r²SCAN+rVV10 had the right sign in 3, and was off by 0.45 eV (55%) on average. One reference was measured in supercritical CO₂, and one is our slope through two measured rates. No barrier of a metal precursor, or on a nitride, was checked. As a rough test of energies, one molecule's ligand exchanges in r²SCAN+rVV10 released this share of a whole cycle's measured heat, which includes the film's condensation: 72% for Al₂O₃. RPBE has no dispersion term, so can put a state that dispersion binds, as it does a large adsorbed molecule, far too high. The methods' agreement is therefore also counted without it."], "members": [{"member": "Cu", "note": "Its own record lists a doubt. Its path starts with one bond already parted, for which no saddle was located. Its path starts with a bond already parted, so its barrier may be only a later part's.", "r²SCAN+rVV10": -1.08, "HSE06-D3(BJ)": -1.19, "rev-vdW-DF2": -0.86, "RPBE": 0.5, "ωB97M-V": -1.19}, {"member": "Ni", "note": "Its own record lists a doubt. Its largest rise ends at a product far above its lowest.", "r²SCAN+rVV10": -1.29, "HSE06-D3(BJ)": -1.61, "rev-vdW-DF2": -0.41, "RPBE": 0.78, "ωB97M-V": -1.62}], "agreement": {"margin": 0.03, "all methods but RPBE": {"on_each_member's_sign": {"agree": 2, "disagree": 0}, "on_each_pair's_order": {"agree": 0, "disagree": 1}}, "all methods": {"on_each_member's_sign": {"agree": 0, "disagree": 2}, "on_each_pair's_order": {"agree": 0, "disagree": 1}}, "HSE06-D3(BJ) against r²SCAN+rVV10": {"on_each_member's_sign": {"agree": 2, "disagree": 0}, "on_each_pair's_order": {"agree": 1, "disagree": 0}, "mean_difference": -0.215, "mean_absolute_difference_as_percent_of_the_mean_size": 18.1, "mean_absolute_difference_in_changes_between_members_as_percent_of_their_mean_size": 100.0}, "rev-vdW-DF2 against r²SCAN+rVV10": {"on_each_member's_sign": {"agree": 2, "disagree": 0}, "on_each_pair's_order": {"agree": 0, "disagree": 1}, "mean_difference": 0.55, "mean_absolute_difference_as_percent_of_the_mean_size": 46.4, "mean_absolute_difference_in_changes_between_members_as_percent_of_their_mean_size": 314.3}, "ωB97M-V against r²SCAN+rVV10": {"on_each_member's_sign": {"agree": 2, "disagree": 0}, "on_each_pair's_order": {"agree": 1, "disagree": 0}, "mean_difference": -0.22, "mean_absolute_difference_as_percent_of_the_mean_size": 18.6, "mean_absolute_difference_in_changes_between_members_as_percent_of_their_mean_size": 104.8}, "RPBE against r²SCAN+rVV10": {"on_each_member's_sign": {"agree": 0, "disagree": 2}, "on_each_pair's_order": {"agree": 0, "disagree": 1}, "mean_difference": 1.83, "mean_absolute_difference_as_percent_of_the_mean_size": 154.0, "mean_absolute_difference_in_changes_between_members_as_percent_of_their_mean_size": 233.3}}}, {"quantity": "the reaction energy, in eV", "methods_and_checks": ["Plane-wave PAW DFT on slabs in the DFT code, with no zero-point terms. A learned potential proposed the structures, r²SCAN+rVV10 converged them, and any other method is a single point on those. This sort of step missed our check against measurements. Against 4 measured apparent activation energies, of silanes with silica's OH and of water with Al–CH₃, with zero-point terms added, r²SCAN+rVV10 was off by 0.27 eV on average (31% of their mean size), and too low in 2. On the same structures the error was 0.26 eV (30%) in HSE06-D3(BJ), 0.28 eV (33%) in rev-vdW-DF2, 0.48 eV (56%) in RPBE. Of 5 differences over 0.3 eV between those cases, r²SCAN+rVV10 had the right sign in 3, and was off by 0.45 eV (55%) on average. One reference was measured in supercritical CO₂, and one is our slope through two measured rates. No barrier of a metal precursor, or on a nitride, was checked. As a rough test of energies, one molecule's ligand exchanges in r²SCAN+rVV10 released this share of a whole cycle's measured heat, which includes the film's condensation: 72% for Al₂O₃. RPBE has no dispersion term, so can put a state that dispersion binds, as it does a large adsorbed molecule, far too high. The methods' agreement is therefore also counted without it."], "members": [{"member": "Cu", "note": "Its own record lists a doubt. Its path starts with a bond already parted, so its barrier may be only a later part's.", "r²SCAN+rVV10": 0.07, "HSE06-D3(BJ)": -0.11, "rev-vdW-DF2": 0.11, "RPBE": 0.91, "ωB97M-V": 0.01}, {"member": "Ni", "note": "Its own record lists a doubt. Its largest rise ends at a product far above its lowest.", "r²SCAN+rVV10": -0.01, "HSE06-D3(BJ)": -0.37, "rev-vdW-DF2": 0.68, "RPBE": 1.23, "ωB97M-V": -0.29}], "agreement": {"margin": 0.03, "all methods but RPBE": {"on_each_member's_sign": {"agree": 0, "disagree": 2}, "on_each_pair's_order": {"agree": 0, "disagree": 1}}, "all methods": {"on_each_member's_sign": {"agree": 0, "disagree": 2}, "on_each_pair's_order": {"agree": 0, "disagree": 1}}, "HSE06-D3(BJ) against r²SCAN+rVV10": {"on_each_member's_sign": {"agree": 0, "disagree": 1, "too_close_to_tell": 1}, "on_each_pair's_order": {"agree": 1, "disagree": 0}, "mean_difference": -0.27, "mean_absolute_difference_as_percent_of_the_mean_size": 675.0, "mean_absolute_difference_in_changes_between_members_as_percent_of_their_mean_size": 225.0}, "rev-vdW-DF2 against r²SCAN+rVV10": {"on_each_member's_sign": {"agree": 1, "disagree": 0, "too_close_to_tell": 1}, "on_each_pair's_order": {"agree": 0, "disagree": 1}, "mean_difference": 0.365, "mean_absolute_difference_as_percent_of_the_mean_size": 912.5, "mean_absolute_difference_in_changes_between_members_as_percent_of_their_mean_size": 812.5}, "ωB97M-V against r²SCAN+rVV10": {"on_each_member's_sign": {"agree": 0, "disagree": 0, "too_close_to_tell": 2}, "on_each_pair's_order": {"agree": 1, "disagree": 0}, "mean_difference": -0.17, "mean_absolute_difference_as_percent_of_the_mean_size": 425.0, "mean_absolute_difference_in_changes_between_members_as_percent_of_their_mean_size": 275.0}, "RPBE against r²SCAN+rVV10": {"on_each_member's_sign": {"agree": 1, "disagree": 0, "too_close_to_tell": 1}, "on_each_pair's_order": {"agree": 0, "disagree": 1}, "mean_difference": 1.04, "mean_absolute_difference_as_percent_of_the_mean_size": 2600.0, "mean_absolute_difference_in_changes_between_members_as_percent_of_their_mean_size": 500.0}}}]}